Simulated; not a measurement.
{"formula": "Ti4AlAsN2", "space_group": "P-6m2", "property": "Bader charges", "method": {"name": "r²SCAN, with Bader's analysis of the density", "program": "our DFT code", "known_error": "In our tests on over 100 crystals, our DFT code's and VASP's mean charges of an element differed by 0.01 e in the median, and by about 0.3 e at most, in perchlorates, where our DFT code's match a calculation with all the electrons."}, "notes": ["Sites are numbered by element in the order of the structure's list, and are given only where an element's atoms differ by 0.05 e or more.", "A Bader charge is not an oxidation state: in a salt it's usually smaller, and in an alloy it also counts how the atoms share the space.", "Our own script averages the atoms' charges, and gives any maximum of the density on a bond between two like atoms of a non-metal or metalloid to those atoms.", "Electrons between the atoms, as in an electride, count as an atom's unless the density has a maximum there."], "values": {"mean_charges_e": {"Ti": 1.47, "Al": -0.85, "As": -1.22, "N": -1.9}, "charges_of_unlike_sites_e": {"Ti1": 1.55, "Ti2": 1.39}, "mean_basin_volumes_Å3": {"Ti": 9.6, "Al": 22.1, "As": 19.8, "N": 11.8}}, "structure": {"cell": {"a": 3.085, "c": 12.613}, "sites": [["Ti", "2g", 0, 0, 0.3534], ["Ti", "2h", "1/3", "2/3", 0.1755], ["Al", "1a", 0, 0, 0], ["As", "1d", "1/3", "2/3", 0.5], ["N", "2i", "2/3", "1/3", 0.2629]], "relaxed_in": "r²SCAN", "starting_structure": "a calculated one from the Open Quantum Materials Database"}, "ground_state": {"method": "r²SCAN", "program": "our DFT code", "energy_above_hull_meV_per_atom": 77, "magnetic_order": "none"}, "run_times": {"this_property": ["Our DFT code, r²SCAN single point with Bader charges (8 atoms, 1,024 k-points): 24 s on 4 vCPUs (Intel Xeon)."]}}